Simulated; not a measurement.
{"material": "amorphous Sr₀.₉Hf₀.₁O₁.₁ on Ge", "family": "amorphous insulators on silicon, germanium and other cubic channels", "design": {"channel": "Ge", "host": "Sr", "guest": "Hf", "share": 0.1, "nitrogen": 0}, "what": "one periodic stack of amorphous Sr₀.₉Hf₀.₁O₁.₁ and Ge(001), with two interfaces", "formula": "Hf6Sr53Ge88O81", "method": "A stack is periodic, with two abrupt interfaces on Ge(001), and has no native oxide, interlayer, hydrogen or fixed charge. The insulator has just enough extra anions to take the electrons of the faces' cut bonds. The insulator was melted and quenched between the faces by the learned potential PET-MAD, with every mass set to 25 u, under restraints that keep the channel whole, its back bonds free of anions, the anions apart and the film unpolarised. Then r²SCAN relaxed it for up to about eight steps at one k-point, with the channel's inner planes held, and lined up the two sides by the potentials at their atoms. The insulator's edges are medians over 6 cells of the glass alone, which PET-MAD quenched and r²SCAN relaxed. They are from PBE0 with 1/ε∞ of exact exchange, in one snapshot of PET-MAD's zero-point and 300 K vibrations. The channel's edges are HSE06's at r²SCAN's lattice, with the valence edge raised as spin–orbit coupling raises r²SCAN's. The code is our DFT code, but for the channel's lattice and spin–orbit shift and the glass's ε∞, which are VASP's.", "check_against_measurements": {"summary": "This method failed its check, against internal photoemission from one group on 12 channels and photoemission from seven groups on silicon. Between channels, a change in the insulator's conduction edge over the channel's valence edge was 0.68 eV off (root mean square), where 0.5 was allowed and predicting no change gives 0.70. A change of insulator was 0.69 eV off for electrons, against 0.64, and 0.87 for holes, against 0.92. Without silica, both were about twice as far off as predicting no change. Against internal photoemission, the conduction edges of insulators other than silica lay 0.5 eV too low on silicon, on average, and 0.5 eV too high on germanium. Barriers for holes were 0.7 eV too high on average, and Al₂O₃'s and HfO₂'s on silicon 0.9 to 2.3 eV too high. Nine of the alloy channels weren't compared, SiGe among them. The channel's gap, which the barrier for electrons subtracts, is unchecked, as are the density, the permittivity and the bonds.", "properties": {}}, "caveats": ["The potential feels no long-range field, and it sets where the ions near the interface end up, and so the interface's dipole. Melting eight pairs again in r²SCAN moved their mean barriers by up to 0.7 eV, and the standard errors leave that out.", "A stack has a gap if r²SCAN gives it over 0.3 eV at its one k-point. The others are averaged in, and the mean is unsound if they are the majority.", "By our own rule, a cell is partly crystallised if its cations' strongest Bragg peak is over half a perfect crystal's. Glassy ones have 0.15 to 0.4 of it, and some lie between.", "The hybrid's gaps of these glasses can miss those of real films by about 2 eV either way. Silica's is 9.9 eV against a measured 8.9 (Afanas'ev and Stesmans, 2000)."], "this_stack": {"electron_barrier_ev": 2.14, "hole_barrier_ev": 1.589, "r2scan_gap_at_one_k_point_ev": 0.216}, "mean_of_all_stacks": {"electron_barrier_ev": 1.905, "hole_barrier_ev": 1.825, "percent_with_a_gap": 90.0}, "partly_crystallised": false, "strongest_bragg_peak_of_the_cations": 0.174, "mean_atom_of_the_channel_faces": {"bonds_to_insulator_anions": 1.938, "bonds_to_insulator_cations": 0.0, "bonds_along_the_face": 0.0, "share_with_under_four_bonds": 0.062}, "largest_force_left_ev_angstrom": 0.062, "quench_ps": 13.8, "structure_from_learned_potential": {"lattice_angstrom": [[11.361, 0.0, 0.0], [0.0, 11.361, 0.0], [0.0, 0.0, 37.12]], "sites_fractional": [["Ge", 0.9918, 0.9816, 0.3813], ["Ge", 0.2697, 0.2584, 0.3801], ["Ge", 0.0193, 0.5187, 0.3801], ["Ge", 0.2432, 0.7259, 0.3808], ["Ge", 0.5099, 0.0009, 0.392], ["Ge", 0.7258, 0.2215, 0.3849], ["Ge", 0.4851, 0.4792, 0.3803], ["Ge", 0.7756, 0.772, 0.3856], ["Ge", 0.1268, 0.3723, 0.3434], ["Ge", 0.3886, 0.1136, 0.3461], ["Ge", 0.1288, 0.8686, 0.3434], ["Ge", 0.381, 0.6213, 0.342], ["Ge", 0.6265, 0.366, 0.3445], ["Ge", 0.8731, 0.1216, 0.3454], ["Ge", 0.6253, 0.8804, 0.3482], ["Ge", 0.8765, 0.6312, 0.3444], ["Ge", 0.9975, 0.2489, 0.3071], ["Ge", 0.2527, 0.0003, 0.3074], ["Ge", 0.0004, 0.7502, 0.3053], ["Ge", 0.2499, 0.4986, 0.3054], ["Ge", 0.4988, 0.2471, 0.306], ["Ge", 0.7485, 0.9987, 0.3069], ["Ge", 0.5057, 0.7541, 0.3075], ["Ge", 0.7514, 0.4995, 0.3078], ["Ge", 0.125, 0.125, 0.2678], ["Ge", 0.375, 0.375, 0.2678], ["Ge", 0.125, 0.625, 0.2678], ["Ge", 0.375, 0.875, 0.2678], ["Ge", 0.625, 0.125, 0.2678], ["Ge", 0.875, 0.375, 0.2678], ["Ge", 0.625, 0.625, 0.2678], ["Ge", 0.875, 0.875, 0.2678], ["Ge", 0.0, 0.0, 0.2295], ["Ge", 0.25, 0.25, 0.2295], ["Ge", 0.0, 0.5, 0.2295], ["Ge", 0.25, 0.75, 0.2295], ["Ge", 0.5, 0.0, 0.2295], ["Ge", 0.75, 0.25, 0.2295], ["Ge", 0.5, 0.5, 0.2295], ["Ge", 0.75, 0.75, 0.2295], ["Ge", 0.125, 0.375, 0.1913], ["Ge", 0.375, 0.125, 0.1913], ["Ge", 0.125, 0.875, 0.1913], ["Ge", 0.375, 0.625, 0.1913], ["Ge", 0.625, 0.375, 0.1913], ["Ge", 0.875, 0.125, 0.1913], ["Ge", 0.625, 0.875, 0.1913], ["Ge", 0.875, 0.625, 0.1913], ["Ge", 0.0, 0.25, 0.153], ["Ge", 0.25, 0.0, 0.153], ["Ge", 0.0, 0.75, 0.153], ["Ge", 0.25, 0.5, 0.153], ["Ge", 0.5, 0.25, 0.153], ["Ge", 0.75, 0.0, 0.153], ["Ge", 0.5, 0.75, 0.153], ["Ge", 0.75, 0.5, 0.153], ["Ge", 0.125, 0.125, 0.1148], ["Ge", 0.375, 0.375, 0.1148], ["Ge", 0.125, 0.625, 0.1148], ["Ge", 0.375, 0.875, 0.1148], ["Ge", 0.625, 0.125, 0.1148], ["Ge", 0.875, 0.375, 0.1148], ["Ge", 0.625, 0.625, 0.1148], ["Ge", 0.875, 0.875, 0.1148], ["Ge", 0.0026, 0.0012, 0.0764], ["Ge", 0.2562, 0.2442, 0.0743], ["Ge", 0.0133, 0.4904, 0.0759], ["Ge", 0.2506, 0.748, 0.075], ["Ge", 0.5068, 0.9994, 0.0747], ["Ge", 0.747, 0.2522, 0.0755], ["Ge", 0.4972, 0.5062, 0.0747], ["Ge", 0.7545, 0.7443, 0.0757], ["Ge", 0.1316, 0.362, 0.0335], ["Ge", 0.3939, 0.1327, 0.0345], ["Ge", 0.1381, 0.8874, 0.0383], ["Ge", 0.3649, 0.62, 0.033], ["Ge", 0.6367, 0.394, 0.0373], ["Ge", 0.8714, 0.121, 0.0388], ["Ge", 0.631, 0.8693, 0.037], ["Ge", 0.8969, 0.6248, 0.0401], ["Ge", 0.9819, 0.2465, 0.9979], ["Ge", 0.2842, 0.9898, 0.9977], ["Ge", 0.0059, 0.7662, 0.0025], ["Ge", 0.2622, 0.4687, 0.99], ["Ge", 0.5045, 0.2872, 0.9973], ["Ge", 0.7759, 0.9755, 0.9987], ["Ge", 0.4866, 0.7632, 0.9991], ["Ge", 0.799, 0.4893, 0.9997], ["O", 0.8795, 0.537, 0.8038], ["Sr", 0.7605, 0.3081, 0.6758], ["Sr", 0.6173, 0.6209, 0.5568], ["Sr", 0.5559, 0.9459, 0.5335], ["O", 0.5473, 0.4055, 0.5571], ["O", 0.4854, 0.1052, 0.4952], ["Hf", 0.2392, 0.6341, 0.6246], ["Sr", 0.8695, 0.9998, 0.5377], ["O", 0.6516, 0.2307, 0.8819], ["O", 0.5445, 0.7124, 0.9586], ["O", 0.2142, 0.9227, 0.4945], ["O", 0.5948, 0.4448, 0.6935], ["O", 0.7688, 0.1782, 0.7275], ["O", 0.8964, 0.8665, 0.3982], ["O", 0.1116, 0.5936, 0.871], ["Sr", 0.3006, 0.5926, 0.8934], ["Sr", 0.4475, 0.2056, 0.5541], ["O", 0.2591, 0.27, 0.8657], ["O", 0.8787, 0.3614, 0.982], ["Sr", 0.0658, 0.8214, 0.6784], ["O", 0.9409, 0.3713, 0.8884], ["Sr", 0.3848, 0.9106, 0.9135], ["Sr", 0.9944, 0.2424, 0.4447], ["O", 0.9703, 0.418, 0.5669], ["Sr", 0.5919, 0.2629, 0.7642], ["O", 0.1983, 0.4366, 0.7842], ["O", 0.6473, 0.2571, 0.6244], ["O", 0.4685, 0.0551, 0.871], ["O", 0.6115, 0.7106, 0.8109], ["O", 0.1042, 0.3708, 0.4847], ["O", 0.2033, 0.1005, 0.77], ["O", 0.511, 0.0998, 0.7987], ["O", 0.2461, 0.4827, 0.652], ["O", 0.9981, 0.1712, 0.9564], ["O", 0.714, 0.9685, 0.8362], ["Sr", 0.6298, 0.0556, 0.6189], ["O", 0.404, 0.6081, 0.6045], ["Hf", 0.9672, 0.0797, 0.63], ["Sr", 0.3194, 0.0576, 0.46], ["Sr", 0.7934, 0.761, 0.8422], ["O", 0.2395, 0.0326, 0.955], ["Sr", 0.0019, 0.1524, 0.7117], ["Sr", 0.6949, 0.1199, 0.4733], ["Sr", 0.4706, 0.684, 0.4653], ["O", 0.3615, 0.3858, 0.3903], ["Sr", 0.4831, 0.869, 0.8225], ["O", 0.7331, 0.7085, 0.4256], ["O", 0.0135, 0.2484, 0.7745], ["Sr", 0.8519, 0.3696, 0.7651], ["Sr", 0.0491, 0.4429, 0.8326], ["O", 0.1972, 0.937, 0.881], ["Sr", 0.9201, 0.6121, 0.5921], ["O", 0.2246, 0.2321, 0.424], ["O", 0.9434, 0.9532, 0.7278], ["O", 0.5864, 0.2741, 0.9575], ["Sr", 0.0812, 0.5155, 0.6996], ["O", 0.6269, 0.1104, 0.4021], ["Sr", 0.9781, 0.5767, 0.9211], ["Sr", 0.0673, 0.2458, 0.5349], ["Sr", 0.749, 0.5943, 0.6762], ["Sr", 0.2371, 0.4576, 0.4461], ["O", 0.4644, 0.7418, 0.8775], ["O", 0.687, 0.749, 0.7148], ["O", 0.056, 0.0304, 0.4205], ["Sr", 0.3924, 0.0448, 0.7463], ["O", 0.9536, 0.2392, 0.6495], ["Sr", 0.4502, 0.2545, 0.9046], ["Sr", 0.745, 0.498, 0.44], ["Sr", 0.378, 0.3884, 0.8208], ["O", 0.7338, 0.2172, 0.8108], ["Sr", 0.0961, 0.8298, 0.4523], ["Sr", 0.5918, 0.595, 0.7571], ["Sr", 0.8989, 0.6974, 0.7594], ["O", 0.2798, 0.5951, 0.4935], ["O", 0.6956, 0.0975, 0.5576], ["O", 0.5828, 0.4533, 0.8081], ["Hf", 0.1904, 0.2786, 0.7606], ["O", 0.2557, 0.3066, 0.5681], ["Sr", 0.8687, 0.058, 0.7923], ["O", 0.8962, 0.1663, 0.498], ["Sr", 0.5857, 0.5158, 0.9358], ["Sr", 0.0499, 0.9414, 0.9338], ["Sr", 0.3452, 0.4909, 0.5494], ["Sr", 0.5403, 0.4414, 0.6234], ["Sr", 0.1171, 0.2954, 0.9141], ["O", 0.0716, 0.7322, 0.9618], ["O", 0.8067, 0.745, 0.5475], ["O", 0.6888, 0.599, 0.8809], ["O", 0.0019, 0.0955, 0.5794], ["Sr", 0.7534, 0.308, 0.5698], ["O", 0.7358, 0.9113, 0.49], ["Sr", 0.4598, 0.7645, 0.6887], ["O", 0.8879, 0.8648, 0.9854], ["O", 0.377, 0.2797, 0.7545], ["O", 0.9152, 0.7926, 0.8972], ["O", 0.9579, 0.4538, 0.4175], ["Sr", 0.1154, 0.3552, 0.6145], ["O", 0.4436, 0.0162, 0.5879], ["O", 0.1367, 0.6152, 0.3982], ["Hf", 0.7927, 0.7452, 0.4944], ["O", 0.8266, 0.9861, 0.6439], ["O", 0.726, 0.5477, 0.6133], ["Sr", 0.2804, 0.7844, 0.5371], ["O", 0.3261, 0.8663, 0.7784], ["O", 0.0919, 0.7053, 0.7337], ["O", 0.4721, 0.462, 0.8836], ["O", 0.3898, 0.8783, 0.9824], ["Sr", 0.7439, 0.7818, 0.9347], ["O", 0.7725, 0.2761, 0.4263], ["O", 0.0503, 0.6407, 0.6443], ["O", 0.1619, 0.3103, 0.7101], ["O", 0.2975, 0.7833, 0.4205], ["Sr", 0.0776, 0.7901, 0.8553], ["O", 0.17, 0.627, 0.5741], ["Sr", 0.1162, 0.9042, 0.7651], ["Sr", 0.7808, 0.2138, 0.9331], ["O", 0.8778, 0.4812, 0.7115], ["O", 0.5299, 0.5203, 0.423], ["Sr", 0.3792, 0.4214, 0.7035], ["O", 0.1065, 0.0227, 0.6564], ["O", 0.7801, 0.5671, 0.9592], ["O", 0.9585, 0.8479, 0.8047], ["O", 0.4766, 0.9767, 0.6854], ["O", 0.6837, 0.6088, 0.4917], ["Sr", 0.744, 0.9596, 0.705], ["Sr", 0.7502, 0.4008, 0.8518], ["Hf", 0.5387, 0.6026, 0.8486], ["Hf", 0.6221, 0.1117, 0.8421], ["O", 0.3926, 0.383, 0.9761], ["O", 0.1956, 0.4797, 0.9473], ["O", 0.7368, 0.0082, 0.9544], ["Sr", 0.0642, 0.5471, 0.5162], ["O", 0.2709, 0.7862, 0.6511], ["O", 0.9583, 0.7057, 0.4835], ["Sr", 0.2751, 0.0817, 0.8385], ["Sr", 0.3207, 0.9919, 0.6388], ["Sr", 0.2688, 0.6502, 0.7736], ["O", 0.4037, 0.6102, 0.7283], ["O", 0.3717, 0.5947, 0.8272], ["O", 0.4806, 0.7526, 0.5253]]}, "structure_after_r2scan": {"lattice_angstrom": [[11.361, 0.0, 0.0], [0.0, 11.361, 0.0], [0.0, 0.0, 37.12]], "sites_fractional": [["Ge", 0.989, 0.9803, 0.3838], ["Ge", 0.263, 0.2614, 0.3816], ["Ge", 0.0145, 0.5212, 0.3813], ["Ge", 0.2356, 0.7327, 0.3826], ["Ge", 0.5043, 0.0033, 0.3951], ["Ge", 0.7163, 0.2264, 0.3866], ["Ge", 0.4751, 0.4775, 0.3826], ["Ge", 0.7673, 0.7746, 0.3867], ["Ge", 0.1241, 0.3763, 0.3428], ["Ge", 0.3839, 0.1145, 0.3463], ["Ge", 0.1251, 0.8726, 0.3435], ["Ge", 0.3754, 0.6237, 0.3439], ["Ge", 0.6183, 0.3681, 0.3449], ["Ge", 0.8699, 0.1243, 0.3476], ["Ge", 0.6192, 0.884, 0.3475], ["Ge", 0.8696, 0.6308, 0.3444], ["Ge", 0.9959, 0.2481, 0.3075], ["Ge", 0.2513, 0.0009, 0.3071], ["Ge", 0.9987, 0.7495, 0.3062], ["Ge", 0.2501, 0.5004, 0.3059], ["Ge", 0.4954, 0.2457, 0.3064], ["Ge", 0.7486, 0.9988, 0.3078], ["Ge", 0.5034, 0.7524, 0.3077], ["Ge", 0.7477, 0.4975, 0.3077], ["Ge", 0.125, 0.125, 0.2678], ["Ge", 0.375, 0.375, 0.2678], ["Ge", 0.125, 0.625, 0.2678], ["Ge", 0.375, 0.875, 0.2678], ["Ge", 0.625, 0.125, 0.2678], ["Ge", 0.875, 0.375, 0.2678], ["Ge", 0.625, 0.625, 0.2678], ["Ge", 0.875, 0.875, 0.2678], ["Ge", 0.0, 0.0, 0.2295], ["Ge", 0.25, 0.25, 0.2295], ["Ge", 0.0, 0.5, 0.2295], ["Ge", 0.25, 0.75, 0.2295], ["Ge", 0.5, 0.0, 0.2295], ["Ge", 0.75, 0.25, 0.2295], ["Ge", 0.5, 0.5, 0.2295], ["Ge", 0.75, 0.75, 0.2295], ["Ge", 0.125, 0.375, 0.1913], ["Ge", 0.375, 0.125, 0.1913], ["Ge", 0.125, 0.875, 0.1913], ["Ge", 0.375, 0.625, 0.1913], ["Ge", 0.625, 0.375, 0.1913], ["Ge", 0.875, 0.125, 0.1913], ["Ge", 0.625, 0.875, 0.1913], ["Ge", 0.875, 0.625, 0.1913], ["Ge", 0.0, 0.25, 0.153], ["Ge", 0.25, 0.0, 0.153], ["Ge", 0.0, 0.75, 0.153], ["Ge", 0.25, 0.5, 0.153], ["Ge", 0.5, 0.25, 0.153], ["Ge", 0.75, 0.0, 0.153], ["Ge", 0.5, 0.75, 0.153], ["Ge", 0.75, 0.5, 0.153], ["Ge", 0.125, 0.125, 0.1148], ["Ge", 0.375, 0.375, 0.1148], ["Ge", 0.125, 0.625, 0.1148], ["Ge", 0.375, 0.875, 0.1148], ["Ge", 0.625, 0.125, 0.1148], ["Ge", 0.875, 0.375, 0.1148], ["Ge", 0.625, 0.625, 0.1148], ["Ge", 0.875, 0.875, 0.1148], ["Ge", 0.0, 0.0023, 0.0772], ["Ge", 0.2526, 0.2464, 0.0751], ["Ge", 0.0083, 0.4935, 0.0766], ["Ge", 0.248, 0.7491, 0.076], ["Ge", 0.5026, 0.0018, 0.0755], ["Ge", 0.7451, 0.2532, 0.0768], ["Ge", 0.494, 0.5075, 0.0757], ["Ge", 0.751, 0.7471, 0.0766], ["Ge", 0.1228, 0.3629, 0.0352], ["Ge", 0.3857, 0.132, 0.0352], ["Ge", 0.129, 0.8831, 0.0393], ["Ge", 0.3598, 0.6202, 0.0342], ["Ge", 0.6296, 0.3907, 0.0391], ["Ge", 0.8673, 0.1222, 0.0401], ["Ge", 0.6249, 0.8707, 0.0381], ["Ge", 0.8874, 0.6246, 0.041], ["Ge", 0.9702, 0.2521, 0.9992], ["Ge", 0.2715, 0.9888, 0.0001], ["Ge", 0.9941, 0.7649, 0.0033], ["Ge", 0.2536, 0.4684, 0.993], ["Ge", 0.4968, 0.287, 0.9993], ["Ge", 0.7693, 0.9782, 0.0007], ["Ge", 0.4778, 0.7657, 0.0012], ["Ge", 0.7827, 0.4913, 0.0016], ["O", 0.84, 0.5391, 0.8067], ["Sr", 0.7046, 0.3172, 0.6748], ["Sr", 0.5701, 0.6172, 0.5566], ["Sr", 0.5085, 0.9434, 0.5324], ["O", 0.4945, 0.4051, 0.5574], ["O", 0.4368, 0.0983, 0.4941], ["Hf", 0.1887, 0.6316, 0.6241], ["Sr", 0.8217, 0.9973, 0.5393], ["O", 0.6209, 0.2186, 0.8838], ["O", 0.5295, 0.719, 0.9597], ["O", 0.1729, 0.9062, 0.4959], ["O", 0.5416, 0.4568, 0.6917], ["O", 0.719, 0.1918, 0.727], ["O", 0.8923, 0.8634, 0.3981], ["O", 0.0786, 0.5775, 0.8736], ["Sr", 0.2726, 0.587, 0.8937], ["Sr", 0.3982, 0.2004, 0.553], ["O", 0.2326, 0.2603, 0.8691], ["O", 0.8676, 0.3672, 0.9844], ["Sr", 0.0158, 0.8177, 0.6774], ["O", 0.8986, 0.3597, 0.8912], ["Sr", 0.361, 0.899, 0.9154], ["Sr", 0.9678, 0.2273, 0.4469], ["O", 0.9196, 0.4121, 0.5666], ["Sr", 0.5465, 0.2506, 0.7663], ["O", 0.1574, 0.4322, 0.7884], ["O", 0.5912, 0.2584, 0.6251], ["O", 0.4366, 0.0446, 0.8739], ["O", 0.5783, 0.7043, 0.8106], ["O", 0.0725, 0.3538, 0.4878], ["O", 0.1489, 0.1015, 0.7741], ["O", 0.4708, 0.0839, 0.8011], ["O", 0.2015, 0.4851, 0.6535], ["O", 0.9878, 0.1796, 0.9579], ["O", 0.6821, 0.9597, 0.8401], ["Sr", 0.583, 0.0582, 0.6164], ["O", 0.3507, 0.6094, 0.6023], ["Hf", 0.9152, 0.0825, 0.6325], ["Sr", 0.2727, 0.0361, 0.4579], ["Sr", 0.7626, 0.7481, 0.8428], ["O", 0.2221, 0.0272, 0.9578], ["Sr", 0.9439, 0.1572, 0.714], ["Sr", 0.6553, 0.1239, 0.4768], ["Sr", 0.4316, 0.6735, 0.4667], ["O", 0.3558, 0.3829, 0.3957], ["Sr", 0.4448, 0.8583, 0.824], ["O", 0.7238, 0.7149, 0.4268], ["O", 0.9632, 0.2595, 0.7772], ["Sr", 0.7979, 0.3763, 0.7659], ["Sr", 0.002, 0.4353, 0.8331], ["O", 0.1707, 0.9218, 0.8846], ["Sr", 0.8729, 0.6084, 0.5911], ["O", 0.2008, 0.227, 0.4226], ["O", 0.8833, 0.9587, 0.7332], ["O", 0.5715, 0.2731, 0.9587], ["Sr", 0.029, 0.5174, 0.6999], ["O", 0.6191, 0.1142, 0.4034], ["Sr", 0.9392, 0.58, 0.921], ["Sr", 0.0222, 0.2354, 0.538], ["Sr", 0.6947, 0.6039, 0.6742], ["Sr", 0.1938, 0.4453, 0.4473], ["O", 0.4381, 0.7301, 0.8797], ["O", 0.6218, 0.7554, 0.7121], ["O", 0.051, 0.0172, 0.4246], ["Sr", 0.3382, 0.0411, 0.75], ["O", 0.9019, 0.2435, 0.6512], ["Sr", 0.4234, 0.2469, 0.9067], ["Sr", 0.7361, 0.5063, 0.442], ["Sr", 0.3379, 0.3823, 0.822], ["O", 0.6913, 0.2069, 0.812], ["Sr", 0.0651, 0.8026, 0.4541], ["Sr", 0.5468, 0.5934, 0.755], ["Sr", 0.8534, 0.6935, 0.7595], ["O", 0.2314, 0.5912, 0.493], ["O", 0.6457, 0.1043, 0.5553], ["O", 0.5468, 0.4468, 0.8077], ["Hf", 0.1407, 0.2779, 0.763], ["O", 0.2076, 0.3023, 0.5717], ["Sr", 0.8334, 0.052, 0.7952], ["O", 0.8615, 0.1548, 0.4979], ["Sr", 0.5608, 0.5215, 0.9349], ["Sr", 0.0337, 0.9393, 0.9342], ["Sr", 0.2933, 0.4821, 0.5493], ["Sr", 0.4802, 0.4408, 0.6236], ["Sr", 0.0913, 0.3097, 0.9143], ["O", 0.0532, 0.7282, 0.9621], ["O", 0.7607, 0.7478, 0.5485], ["O", 0.659, 0.5886, 0.8805], ["O", 0.9513, 0.0899, 0.5822], ["Sr", 0.7002, 0.3189, 0.5719], ["O", 0.6921, 0.9108, 0.4906], ["Sr", 0.4042, 0.764, 0.6891], ["O", 0.8768, 0.8654, 0.9876], ["O", 0.3287, 0.2737, 0.7572], ["O", 0.8897, 0.7826, 0.8983], ["O", 0.9663, 0.4562, 0.4205], ["Sr", 0.0644, 0.3588, 0.616], ["O", 0.3964, 0.0151, 0.5882], ["O", 0.1265, 0.6239, 0.3985], ["Hf", 0.751, 0.7453, 0.4955], ["O", 0.7738, 0.9921, 0.6463], ["O", 0.679, 0.535, 0.6121], ["Sr", 0.2393, 0.7728, 0.5386], ["O", 0.2675, 0.8668, 0.7881], ["O", 0.0463, 0.7066, 0.7336], ["O", 0.4437, 0.4541, 0.8844], ["O", 0.3789, 0.8795, 0.986], ["Sr", 0.7204, 0.7965, 0.9351], ["O", 0.7582, 0.2869, 0.4275], ["O", 0.0001, 0.6352, 0.6442], ["O", 0.1091, 0.3147, 0.713], ["O", 0.2827, 0.7914, 0.423], ["Sr", 0.0534, 0.7793, 0.855], ["O", 0.116, 0.6161, 0.5743], ["Sr", 0.0681, 0.9027, 0.7645], ["Sr", 0.7662, 0.2197, 0.9318], ["O", 0.8215, 0.5102, 0.7165], ["O", 0.5272, 0.5271, 0.4232], ["Sr", 0.329, 0.4219, 0.7058], ["O", 0.0509, 0.024, 0.66], ["O", 0.7539, 0.5686, 0.962], ["O", 0.9254, 0.8417, 0.8074], ["O", 0.405, 0.9744, 0.6898], ["O", 0.6448, 0.6086, 0.4921], ["Sr", 0.6886, 0.9635, 0.7068], ["Sr", 0.7104, 0.3886, 0.8525], ["Hf", 0.5081, 0.5927, 0.8477], ["Hf", 0.5866, 0.1001, 0.8441], ["O", 0.3845, 0.3852, 0.9809], ["O", 0.1887, 0.4787, 0.9506], ["O", 0.7295, 0.0135, 0.9568], ["Sr", 0.0196, 0.534, 0.517], ["O", 0.2154, 0.7854, 0.6497], ["O", 0.9129, 0.6905, 0.4847], ["Sr", 0.2429, 0.0689, 0.8405], ["Sr", 0.2673, 0.9938, 0.639], ["Sr", 0.2211, 0.6478, 0.777], ["O", 0.3538, 0.6114, 0.7315], ["O", 0.3387, 0.5915, 0.8285], ["O", 0.4386, 0.7481, 0.525]]}, "definitions": "The barrier for holes is the channel's valence edge less the insulator's, and that for electrons is the insulator's conduction edge less the channel's. By our own rule, the glass's valence edge passes over one filled level for every 20 anions, which in oxides usually puts it 0.2 to 0.7 eV under the highest, and with nitrogen can put it further. Its conduction edge passes over up to as many empty levels that are spread over fewer than ten atoms.", "run_times": ["r²SCAN and HSE06 on the channel's crystal in our DFT code (8 atoms): 44 s on 16 vCPUs (Intel Xeon).", "melt, quench and vibrations of the glass with PET-MAD, 6 runs (101 atoms): 1,676 to 2,300 s each on 4 vCPUs (AMD EPYC).", "r²SCAN relaxation of the glass in our DFT code, 6 runs (101 atoms): 177 to 841 s each on 16 vCPUs (AMD EPYC, Intel Xeon).", "levels of the glass in our DFT code, once with HSE06 and twice with dielectric-dependent PBE0, 6 runs (101 atoms): 343 to 784 s each on 16 vCPUs (AMD EPYC).", "melt and quench of the insulator on the channel with PET-MAD, 10 runs (228 atoms): 1,097 to 1,557 s each on 16 vCPUs (AMD EPYC).", "r²SCAN relaxation of the stack in our DFT code, 10 runs (228 atoms): 439 to 788 s each on 16 vCPUs (AMD EPYC, Intel Xeon)."]}